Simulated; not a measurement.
{"formula": "KRhNpS3", "space_group": "Cmcm", "property": "relaxed structure and formation energy", "method": {"name": "r²SCAN", "program": "dft", "known_error": "On compounds of Pa to Cm in our tests, with or without rVV10, it missed over 50 measured formation enthalpies by 0.07 to 0.08 eV per atom and 147 volumes by 2.2% on average."}, "notes": ["A learned potential took the relaxation's first steps, and DFT finished it. No distortion of lower symmetry was looked for, except any that an order of spins or orbitals brings, so the crystal may be unstable against one.", "The values with spin–orbit coupling rest on a further run, with no atom moved and the spins started along c. All the others leave it out. With Pa to Cm we haven't tested the coupling's effect on the formation energy against measurement, and it can differ much between functionals and between programs.", "The hull is built from a list of measured and predicted phases of these elements, in the same method. Most of those were relaxed by a learned potential and then loosely by DFT, which in a few left the potential's cell as it was.", "In our tests the cohesive energies of 22 transition metals missed by 0.4 eV per atom on average, and a compound carries its elements' errors in proportion.", "In our tests the cohesive energies of Th to Cm missed by up to 1 eV per atom.", "A label such as S1 counts that element's sites, in the structure's order.", "The formation energy is relative to bcc K, fcc Rh, α-Np and orthorhombic S₈.", "Our list of phases has no other structure of this formula, so none was compared.", "A partly filled 5f shell has several states in r²SCAN, and a calculation can end in one that is up to 0.1 eV per atom above the lowest, with another gap and another ranking of the magnetic orders.", "The moments on neptunium are the spins alone, without the orbital moment, which opposes the spin and is usually as large or larger. The real moments on neptunium, and their order, may be quite different, or they may vanish.", "Neptunium has no stable isotope, so this crystal is radioactive.", "Its two gaps alone don't show whether spin–orbit coupling has inverted the bands.", "r²SCAN can choose the wrong magnetic order, or give one to a crystal that really has none."], "caution": "Some of these results are doubtful; see the notes after them.", "structure": {"cell": {"a": 3.964, "b": 13.706, "c": 10.508}, "sites": [["K", "4c", 0, 0.2652, 0.25], ["Rh", "4c", 0, 0.5458, 0.25], ["Np", "4a", 0, 0, 0], ["S", "4c", 0, 0.958, 0.25], ["S", "8f", 0, 0.3703, 0.5526]], "relaxed_in": "r²SCAN", "before_relaxation": {"source": "a calculated one from the Open Quantum Materials Database", "space_group": "Cmcm", "cell": {"a": 3.808, "b": 14.298, "c": 10.224}, "sites": [["K", "4c", 0, 0.2571, 0.25], ["Rh", "4c", 0, 0.5352, 0.25], ["Np", "4a", 0, 0, 0], ["S", "4c", 0, 0.9418, 0.25], ["S", "8f", 0, 0.3745, 0.5523]]}}, "values": {"formation_energy_eV_per_atom": -1.392, "energy_above_hull_meV_per_atom": 122, "cohesive_energy_eV_per_atom": 4.64, "band_gap_eV": 0.18, "gap_is_direct": false, "least_direct_gap_eV": 0.26, "density_g_per_cm3": 5.53, "volume_Å3_per_atom": 23.78, "magnetic_order": "antiferromagnetic", "kind_of_order_is_decided_in_this_method": true, "net_moment_μB_per_formula_unit": 0.0, "formation_energy_with_spin_orbit_eV_per_atom": -1.382, "band_gap_with_spin_orbit_eV": 0.11, "dimensions_of_bonding": 3, "is_polar": false, "nearest_neighbours_Å": {"Rh–S": 2.32, "Np–S": 2.69, "K–S": 3.3}, "neighbours": {"K": "8 S (2 at 3.30, 4 at 3.42 and 2 at 3.49 Å)", "Rh": "4 S (2 at 2.32 and 2 at 2.37 Å) and 4 Np at 3.35 Å [RhS₄ tetrahedron, angles 105 to 122°]", "Np": "6 S (2 at 2.69 and 4 at 2.72 Å) and 4 Rh at 3.35 Å [NpS₆ octahedron, angles 86 to 94°]", "S1": "2 Rh at 2.32 Å (117° apart), 2 Np at 2.69 Å and 2 K at 3.30 Å", "S2": "1 Rh at 2.37 Å, 2 Np at 2.72 Å and 3 K (2 at 3.42 and 1 at 3.49 Å)"}, "shortest_distances_of_other_pairs_Å": {"K–Rh": 3.6, "K–K": 3.96, "Rh–Rh": 3.96, "Np–Np": 3.96}, "lowest_mixture_of_other_formulas": [{"formula": "KNpS2", "space_group": "R-3m", "share_of_atoms": 0.667, "formation_energy_eV_per_atom": -1.984, "structure_is_from": "Alexandria"}, {"formula": "Rh17S15", "space_group": "Pm-3m", "share_of_atoms": 0.232, "formation_energy_eV_per_atom": -0.553, "structure_is_from": "the Materials Project"}, {"formula": "Rh3S4", "space_group": "C2/m", "share_of_atoms": 0.101, "formation_energy_eV_per_atom": -0.619, "structure_is_from": "the Materials Project"}], "energy_above_that_mixture_meV_per_atom": 122}, "notes_on_the_results": {"notes": ["Through its 4 S, Rh shares edges with 4 Np, and corners with 2 Rh (Rh–S–Rh 117°). Through its 6 S, Np shares edges with 4 Rh and 2 Np, and corners with 2 Np (Np–S–Np 155°). That count leaves out K.", "In its magnetic order, a distortion shifts atoms by up to 0.01 Å, which is averaged out in the structure that is given.", "Its gap is called direct or indirect in the zone of the magnetic cell, which is twice as large as the crystal's primitive cell and folds its bands. r²SCAN puts the filled 5f levels of neptunium too high and the empty ones too low, so the real gap may be much wider than r²SCAN's."]}, "run_times": {"relaxation_and_ground_state": ["The learned potential PET-OMat, first guess at the structure, which DFT may not use (12 atoms): 15 s on 4 vCPUs (AMD EPYC).", "r²SCAN single point, 2 runs (12 atoms): 87 s (48 k-points, spin-polarised) and 96 s (160 k-points, light settings) on 4 vCPUs (Intel Xeon).", "r²SCAN single point, 18 runs (spin-polarised): from 38 s to 15 min (both of those: 24 atoms, 96 k-points, light settings) on 16 vCPUs, summing to 51 min.", "r²SCAN single point (24 atoms, 240 k-points, spin-polarised): 12 min on 32 vCPUs (Intel Xeon).", "r²SCAN relaxation, 3 runs (12 atoms, spin-polarised): from 2.2 min (144 k-points, 7 steps) to 11 min (480 k-points, 7 steps) on 16 vCPUs, summing to 17 min.", "r²SCAN relaxation (24 atoms, 72 k-points, spin-polarised, 7 steps): 13 min on 32 vCPUs (Intel Xeon).", "r²SCAN relaxation, with its SCF unconverged (24 atoms, 72 k-points, spin-polarised): 4.1 min on 16 vCPUs (Intel Xeon).", "r²SCAN single point with band energies, 3 runs (24 atoms, 240 k-points, spin-polarised): from 8.9 min (bands at 110 k-points) to 12 min (bands at 64 k-points) on 32 vCPUs (Intel Xeon), summing to 31 min.", "r²SCAN single point with band energies (24 atoms, 20 k-points, bands at 16 k-points, spin-polarised): 2.2 min on 16 vCPUs (Intel Xeon).", "r²SCAN single point with band energies, with its SCF unconverged (24 atoms, 240 k-points, bands at 64 k-points, spin-polarised): 3.8 min on 16 vCPUs (AMD EPYC).", "r²SCAN+SOC single point with band energies, 2 runs (24 atoms, 20 k-points): 25 min (bands at 16 k-points) and 58 min (with a search for the band edges over many further k-points) on 16 vCPUs (Intel Xeon).", "Together these used 74 vCPU-hours."]}}